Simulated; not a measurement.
{"formula": "DyMn2Si2", "space_group": "I4/mmm", "property": "electric field gradients and quadrupole couplings", "method": {"name": "r²SCAN", "program": "our DFT code", "known_error": "In our tests on 74 crystals, none a known magnet or with a U, 83 quadrupole couplings lay typically 10% from the measured ones, but small ones can be far off, and in four salts with nearly degenerate d orbitals Fe's Mössbauer splittings were mostly 1.6 to 3 times too large."}, "notes": ["The gradients are for atoms at rest. Vzz is the tensor's principal value of largest size. A coupling is the size of eQVzz/h, for the isotope's tabulated quadrupole moment Q (Stone, IAEA, INDC(NDS)-0833, 2021).", "The gradients are those of the magnetic state, whose order, uneven filling of the orbitals or slight distortion can give a site a gradient or an asymmetry that the structure's symmetry forbids. Where it makes a site's atoms differ, the largest is given. An NQR line leaves out the hyperfine field of that order, which would split it.", "In our tests on five metals of lanthanides with 4f in the core, each relaxed in both codes, our DFT code's and VASP's gradients at atoms other than the lanthanide and Pt differed by up to a quarter, and small ones and their asymmetries by more.", "Any hyperfine field from the 4f moments of Dy is left out.", "The remaining notes are on the crystal's structure and ground state.", "Dy is calculated as trivalent, with its 4f electrons held in the core, so their moment and levels are left out. Its PAW file is pslibrary's, regenerated with an added f projector that was set by agreement with VASP.", "r²SCAN can give a metal moments that are too large, or that the real one lacks, and can choose the wrong order."], "caution": "Some of these results are doubtful; see the notes after them.", "values": {"sites": {"Dy": {"Vzz_1e21_V_per_m2": null}, "Mn": {"Vzz_1e21_V_per_m2": 0.72, "asymmetry": 0.0, "Vzz_axis": "along c", "isotope": "55Mn", "quadrupole_coupling_size_MHz": 5.71, "highest_NQR_line_MHz": 1.71}, "Si": {"Vzz_1e21_V_per_m2": 1.86, "asymmetry": 0.0}}}, "structure": {"cell": {"a": 3.876, "c": 10.464}, "sites": [["Dy", "2a", 0, 0, 0], ["Mn", "4d", 0, 0.5, 0.25], ["Si", "4e", 0, 0, 0.3825]], "relaxed_in": "r²SCAN", "starting_structure": "a calculated one from the Materials Project"}, "ground_state": {"method": "r²SCAN", "program": "our DFT code", "energy_above_hull_meV_per_atom": 0, "magnetic_order_without_4f_moments": "antiferromagnetic"}, "notes_on_the_results": {"notes": ["In 10²¹ V/m², Vzz comes out as −8.11 (asymmetry 0.00) at Dy. That isn't given as a value, since the 4f electrons are frozen as a round shell, which leaves out their own gradient.", "By Löwdin's projections, Mn's d orbitals hold 5.87 electrons, and dxy + dx²−y² − (dxz + dyz)/2 − dz² is +0.02, with z along the axis of Vzz. These counts move charge from anions to cations, so they compare only between sites with like neighbours, and to about 0.03 electron. A positive imbalance makes Vzz more positive, but uneven p orbitals, which aren't counted, often outweigh it.", "At Si, a coarser mesh of k-points may change the gradient by up to a quarter, or by 0.04 × 10²¹ V/m² where it is small."]}, "run_times": {"this_property": ["Our DFT code, r²SCAN single point with electric field gradients, 2 runs (10 atoms, spin-polarised): 15 s (1,152 k-points) and 27 s (2,560 k-points) on 16 vCPUs (AMD EPYC).", "Our DFT code, r²SCAN single point (10 atoms, 588 k-points, spin-polarised): 10 s on 16 vCPUs (AMD EPYC).", "Together these used 14 vCPU-minutes."]}}